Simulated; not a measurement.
{"material": "amorphous SiO₂/largely crystalline HfO₂ with an oxide layer of 75% P and 25% Po", "family": "dipole layers between amorphous silica and largely crystalline hafnia", "design": {"dopant": "P", "codopant": "Po", "share": 25}, "added_cations_1e14_per_cm2": {"P": 5.44, "Po": 1.81}, "method": "Learned potentials made this structure. NEP89 quenched the two films, and PET-MAD relaxed them, and then, with every mass set to 25 u, melted the middle of the stack at 5000 K, held it at 3200 K for 4.5 ps, cooled it to 1400 K in 9 ps and then to 100 K, and relaxed it. r²SCAN at 500 eV (PAW, Γ point, dipole correction) then relaxed it for up to 12 steps, towards 0.12 eV/Å. Atoms tagged 0 stayed where the potentials put them, and those tagged 2 moved as one body. The undoped stacks' and crystalline oxides' values were calculated beforehand in the DFT code, with the same PAW files. A threshold shift is the vacuum step of a blank, which is the same stack with a layer of HfO₂, less this stack's. In trials with P alone, no chain of bonds joined the silica to the hafnia in 3 of 16 cells. The shift of such a cell is that of two separate faces with the oxide between them, and not of a bonded gate stack.", "check_against_measurements": "This method missed its check: for six elements, differences between mean shifts were 0.32 V off, where 0.25 was allowed and predicting no change gives 0.44. That supports a large change's direction, and not its size. The other quantities are unchecked. No measured shift was compared for P. No measured shift was compared for Po.", "limits": "There is no silicon channel, gate metal or fixed charge, and the layer was put at the interface by hand. The potentials have no explicit long-range electrostatics. PET-MAD's energies favour large dipoles more than r²SCAN's do, so it probably exaggerates differences between layers. The slab's free faces can set its gap. The melt's height is fixed by an assumed volume for each oxide, which the added thickness mostly repeats.", "note": "This is one small glass. Its step scatters from glass to glass by 0.6 to 1.2 V, depending on the layer, so only the mean of many is a prediction. A state's shares are as the DFT code divides it among the atoms, and another division would give other shares.", "zero_of_the_shifts": "The blank only adds HfO₂ to HfO₂, which should shift nothing, yet its vacuum step lies 0.26 ± 0.05 V from that of the stack with no layer, for an unknown cause. So the zero of these shifts is unsure by about that much, and those from the blank were mostly more negative than the measured ones.", "threshold_shift_of_all_cells_V": {"mean": -1.216, "standard_error": 0.086, "cells": 121, "mean_from_the_stack_with_no_layer": -0.967}, "r2SCAN": {"vacuum_step_hafnia_less_silica_eV": -0.409, "slab_gap_eV": 3.465, "highest_filled_state_shares": {"O": 0.94, "Si": 0.0, "Hf": 0.06, "P": 0.0, "Po": 0.0}, "lowest_empty_state_shares": {"O": 0.48, "Si": 0.0, "Hf": 0.11, "P": 0.02, "Po": 0.39}, "threshold_shift_V": -1.452, "largest_force_left_eV_per_angstrom": 1.004, "dopants": {"P": {"effective_coordination_number": 3.92, "oxygen_bond_angstrom": 1.54, "share_of_its_oxygens_on_Si": 0.22, "share_of_its_oxygens_on_Hf": 0.61}, "Po": {"effective_coordination_number": 3.35, "oxygen_bond_angstrom": 2.061, "share_of_its_oxygens_on_Si": 0.38, "share_of_its_oxygens_on_Hf": 0.38}}, "Si_O_Si_bridges": 43, "oxygens_on_one_Si": 10, "O_O_bonds": 0}, "structure_from_the_learned_potentials": {"cell_angstrom": [10.5, 10.5, 30.0], "elements": "O O O O Si O Si O O O O O Si O O Si Si Si O Si Si O O O Si O Si O O Si O O O Si O O O O O Si Si O O Si O O O O O Si Si O O O O O O Si Si O Si O O O Si Si O O Si O O Si O Hf Hf O O O O O O O O O O O O Hf O O Hf Hf O O O Hf Hf O O Hf O Hf Hf O Hf Hf Hf Hf O O Hf O Hf O O O O O O O O O O Hf O O O O Hf Hf Hf Hf O O O O Hf O Hf O O Hf O O O O O O O O P O O O O O O O O O P P Po O P P O P Po O O", "tags": "010011110010000101000110111100010010000011101100100010111111000110101101212112222211122112221222111211121121112222121111211121222112122222212111111111111111111111111111111", "positions_angstrom": [[7.958, 3.794, 7.677], [6.215, 8.58, 10.031], [5.118, 6.359, 5.377], [9.864, 5.05, 6.126], [2.89, 9.682, 9.596], [0.565, 2.897, 9.64], [3.771, 3.956, 13.163], [7.597, 4.022, 12.293], [9.252, 0.925, 7.828], [0.346, 1.408, 5.695], [4.966, 4.025, 12.108], [6.62, 9.999, 7.691], [1.799, 3.466, 8.639], [5.679, 4.941, 7.466], [5.818, 0.955, 5.518], [1.334, 8.214, 11.527], [1.825, 1.175, 6.373], [6.919, 9.663, 10.993], [1.164, 7.209, 6.584], [4.845, 2.131, 6.069], [5.746, 4.946, 5.833], [6.358, 3.874, 9.808], [9.335, 0.578, 13.061], [1.703, 10.051, 6.378], [1.686, 2.045, 10.474], [2.391, 4.545, 12.554], [7.734, 7.017, 11.686], [6.378, 6.138, 11.48], [5.318, 7.782, 7.707], [0.31, 5.913, 7.158], [3.46, 8.271, 6.032], [3.505, 2.433, 13.633], [8.858, 8.914, 8.857], [5.643, 9.071, 8.64], [2.779, 8.702, 10.912], [2.117, 8.838, 8.457], [7.311, 4.863, 5.368], [4.976, 3.59, 5.317], [1.847, 2.175, 7.661], [2.095, 8.552, 6.859], [9.558, 7.546, 9.418], [0.727, 9.484, 12.322], [10.036, 0.277, 10.375], [9.296, 1.217, 6.199], [8.529, 6.671, 13.062], [2.877, 3.151, 9.873], [4.357, 10.012, 8.958], [9.771, 6.56, 8.183], [8.564, 6.707, 10.357], [6.4, 3.652, 8.15], [5.002, 7.804, 6.107], [8.697, 2.614, 5.623], [0.385, 7.833, 10.278], [8.28, 0.032, 5.649], [1.065, 1.652, 11.936], [6.603, 0.409, 14.236], [10.348, 4.75, 13.259], [8.955, 0.034, 9.182], [10.5, 0.39, 11.951], [1.733, 5.67, 14.815], [6.719, 10.214, 6.054], [3.318, 1.574, 5.795], [5.481, 2.404, 7.579], [1.881, 0.646, 14.796], [3.415, 1.163, 14.598], [8.514, 4.124, 6.181], [2.251, 0.605, 9.953], [6.064, 8.851, 5.429], [6.347, 4.481, 11.346], [7.79, 8.664, 11.907], [1.253, 4.799, 7.89], [1.27, 5.502, 13.246], [6.477, 2.43, 22.86], [8.95, 9.646, 20.553], [7.942, 2.428, 24.252], [10.121, 7.674, 21.041], [5.233, 4.201, 20.967], [1.224, 5.93, 22.863], [1.225, 9.435, 22.859], [1.227, 2.433, 22.869], [9.2, 9.443, 22.662], [3.988, 7.684, 24.618], [0.03, 0.614, 21.077], [5.551, 2.452, 19.202], [2.667, 0.738, 20.739], [6.794, 4.176, 24.682], [3.951, 9.444, 22.663], [3.962, 9.638, 20.528], [0.522, 2.296, 19.197], [3.987, 4.182, 24.629], [5.364, 7.678, 23.153], [7.947, 5.927, 24.251], [9.516, 5.905, 15.936], [1.55, 7.683, 24.671], [9.203, 2.431, 22.67], [5.358, 0.68, 23.152], [4.129, 5.909, 20.313], [7.741, 8.751, 15.306], [3.193, 1.959, 18.533], [0.108, 0.683, 23.154], [4.762, 7.734, 20.958], [8.639, 0.03, 14.829], [3.487, 8.228, 17.615], [6.8, 7.678, 24.678], [1.17, 0.324, 19.302], [6.748, 4.093, 19.228], [7.947, 9.432, 24.248], [1.852, 3.516, 18.391], [7.265, 8.796, 19.801], [10.039, 9.779, 18.95], [2.697, 5.93, 24.248], [6.474, 9.43, 22.863], [2.695, 2.432, 24.257], [9.234, 4.182, 24.625], [8.042, 0.876, 20.628], [1.543, 0.68, 24.681], [1.183, 0.724, 17.186], [3.1, 6.782, 18.869], [0.027, 4.237, 21.047], [5.52, 5.771, 18.773], [9.234, 0.68, 24.627], [2.833, 4.173, 19.966], [8.084, 3.916, 20.615], [3.996, 2.374, 20.54], [6.791, 0.68, 24.677], [2.42, 9.216, 19.144], [3.985, 0.683, 24.625], [1.546, 4.184, 24.683], [0.112, 7.683, 23.15], [5.052, 1.145, 17.73], [9.444, 5.856, 20.622], [0.111, 4.18, 23.157], [5.148, 0.673, 21.036], [9.201, 5.933, 22.666], [9.239, 7.684, 24.619], [3.954, 5.928, 22.666], [2.696, 9.435, 24.247], [3.952, 2.435, 22.671], [5.359, 4.177, 23.157], [8.022, 4.912, 17.669], [6.475, 5.926, 22.866], [9.341, 2.344, 20.481], [7.513, 6.148, 20.1], [4.17, 1.248, 15.975], [8.656, 1.673, 16.002], [3.532, 6.624, 16.213], [5.497, 8.336, 16.389], [4.7, 9.769, 18.478], [7.58, 0.319, 10.091], [4.122, 10.435, 13.737], [9.456, 5.456, 17.39], [6.626, 6.485, 15.031], [5.711, 8.561, 13.86], [10.412, 9.849, 15.493], [2.196, 9.108, 16.276], [4.061, 4.815, 14.551], [7.053, 0.46, 17.471], [8.36, 2.464, 18.444], [1.389, 6.949, 12.529], [9.544, 6.632, 18.44], [7.687, 1.848, 17.216], [5.588, 10.084, 13.503], [8.438, 4.953, 14.069], [5.766, 10.289, 11.977], [1.28, 10.305, 16.004], [3.031, 5.352, 15.626], [0.102, 4.524, 17.768], [6.418, 7.952, 15.239], [7.173, 7.32, 18.496], [2.737, 4.243, 16.625], [6.469, 2.723, 16.871]]}, "structure_after_r2SCAN": {"cell_angstrom": [10.5, 10.5, 30.0], "elements": "O O O O Si O Si O O O O O Si O O Si Si Si O Si Si O O O Si O Si O O Si O O O Si O O O O O Si Si O O Si O O O O O Si Si O O O O O O Si Si O Si O O O Si Si O O Si O O Si O Hf Hf O O O O O O O O O O O O Hf O O Hf Hf O O O Hf Hf O O Hf O Hf Hf O Hf Hf Hf Hf O O Hf O Hf O O O O O O O O O O Hf O O O O Hf Hf Hf Hf O O O O Hf O Hf O O Hf O O O O O O O O P O O O O O O O O O P P Po O P P O P Po O O", "tags": "010011110010000101000110111100010010000011101100100010111111000110101101212112222211122112221222111211121121112222121111211121222112122222212111111111111111111111111111111", "positions_angstrom": [[7.958, 3.794, 7.677], [6.232, 8.58, 10.02], [5.118, 6.359, 5.377], [9.864, 5.05, 6.126], [2.89, 9.694, 9.592], [0.557, 2.898, 9.618], [3.842, 3.972, 13.03], [7.762, 4.028, 12.229], [9.252, 0.925, 7.828], [0.346, 1.408, 5.695], [5.125, 3.984, 12.096], [6.62, 9.999, 7.691], [1.799, 3.466, 8.639], [5.679, 4.941, 7.466], [5.818, 0.955, 5.518], [1.334, 8.258, 11.514], [1.825, 1.175, 6.373], [6.986, 9.659, 10.95], [1.164, 7.209, 6.584], [4.845, 2.131, 6.069], [5.746, 4.946, 5.833], [6.418, 3.881, 9.794], [9.314, 0.589, 13.049], [1.703, 10.051, 6.378], [1.668, 2.044, 10.467], [2.568, 4.712, 12.355], [7.805, 7.01, 11.68], [6.444, 6.132, 11.514], [5.318, 7.782, 7.707], [0.31, 5.913, 7.158], [3.46, 8.271, 6.032], [3.405, 2.437, 13.288], [8.858, 8.914, 8.857], [5.643, 9.071, 8.64], [2.785, 8.719, 10.9], [2.117, 8.838, 8.457], [7.311, 4.863, 5.368], [4.976, 3.59, 5.317], [1.847, 2.175, 7.661], [2.095, 8.552, 6.859], [9.566, 7.55, 9.415], [0.728, 9.519, 12.302], [10.058, 0.28, 10.364], [9.296, 1.217, 6.199], [8.665, 6.654, 13.002], [2.865, 3.154, 9.87], [4.357, 10.012, 8.958], [9.771, 6.56, 8.183], [8.573, 6.685, 10.32], [6.4, 3.652, 8.15], [5.002, 7.804, 6.107], [8.697, 2.614, 5.623], [0.392, 7.84, 10.269], [8.28, 0.032, 5.649], [1.038, 1.683, 11.918], [6.662, 0.481, 14.194], [10.496, 4.692, 13.05], [8.982, 0.036, 9.178], [10.477, 0.417, 11.958], [1.827, 5.565, 14.684], [6.719, 10.214, 6.054], [3.318, 1.574, 5.795], [5.481, 2.404, 7.579], [1.943, 0.551, 14.509], [3.418, 1.226, 14.328], [8.514, 4.124, 6.181], [2.248, 0.617, 9.934], [6.064, 8.851, 5.429], [6.473, 4.482, 11.331], [7.854, 8.656, 11.857], [1.253, 4.799, 7.89], [1.382, 5.521, 13.111], [7.319, 2.752, 22.507], [9.791, 9.924, 20.209], [8.784, 2.75, 23.9], [10.849, 7.94, 20.633], [6.0, 4.513, 20.691], [2.066, 6.253, 22.51], [2.066, 9.757, 22.507], [2.068, 2.756, 22.516], [10.042, 9.766, 22.309], [4.83, 8.006, 24.266], [0.805, 1.002, 20.734], [6.065, 2.833, 18.806], [3.427, 1.032, 20.465], [7.636, 4.498, 24.329], [4.793, 9.767, 22.31], [4.782, 10.009, 20.147], [0.951, 2.65, 18.752], [4.828, 4.504, 24.276], [6.206, 8.001, 22.8], [8.788, 6.249, 23.898], [9.972, 6.036, 15.597], [2.391, 8.005, 24.319], [10.044, 2.753, 22.317], [6.2, 1.003, 22.799], [4.736, 6.177, 20.051], [7.856, 8.833, 15.302], [3.555, 2.442, 18.353], [0.95, 1.006, 22.802], [5.504, 8.055, 20.45], [8.698, 0.199, 14.934], [3.732, 8.356, 17.367], [7.641, 8.001, 24.325], [1.955, 0.752, 18.981], [7.315, 4.443, 18.996], [8.788, 9.754, 23.896], [2.126, 4.197, 18.59], [8.022, 9.215, 19.574], [10.908, 10.07, 18.66], [3.538, 6.253, 23.896], [7.315, 9.752, 22.51], [3.537, 2.754, 23.904], [10.076, 4.504, 24.273], [8.777, 1.15, 20.254], [2.384, 1.003, 24.328], [1.776, 0.942, 16.894], [3.455, 6.864, 18.614], [0.904, 4.609, 20.573], [6.004, 5.951, 18.533], [10.075, 1.002, 24.274], [3.508, 4.47, 20.018], [8.862, 4.305, 20.248], [4.656, 2.696, 20.264], [7.633, 1.003, 24.325], [3.089, 9.481, 18.94], [4.826, 1.006, 24.272], [2.388, 4.507, 24.331], [0.953, 8.006, 22.797], [5.214, 1.72, 17.326], [10.128, 6.145, 20.231], [0.952, 4.502, 22.805], [5.931, 1.037, 20.711], [10.043, 6.255, 22.313], [10.08, 8.007, 24.266], [4.796, 6.25, 22.313], [3.537, 9.757, 23.894], [4.793, 2.758, 22.318], [6.2, 4.499, 22.804], [8.369, 5.388, 17.361], [7.317, 6.248, 22.514], [9.946, 2.631, 20.181], [8.141, 6.508, 19.792], [4.203, 1.565, 15.642], [8.99, 2.28, 15.438], [3.646, 6.779, 15.887], [5.578, 8.452, 16.276], [5.219, 10.381, 18.118], [7.606, 0.333, 10.051], [4.217, 10.459, 13.634], [9.735, 6.047, 17.099], [6.77, 6.566, 14.988], [5.846, 8.61, 13.79], [10.488, 10.092, 15.62], [2.27, 9.121, 16.145], [4.132, 4.695, 14.508], [7.724, 0.756, 16.806], [8.656, 2.882, 17.964], [1.406, 7.021, 12.538], [9.608, 7.5, 17.75], [8.059, 2.271, 16.69], [5.69, 10.132, 13.446], [8.653, 4.902, 13.934], [5.873, 10.335, 11.926], [1.457, 10.396, 15.878], [3.146, 5.433, 15.501], [0.368, 5.441, 18.061], [6.549, 8.022, 15.171], [7.533, 7.778, 18.348], [2.835, 4.515, 16.68], [6.715, 2.948, 16.355]]}, "run_times": ["melt and quench of 2 cells with the learned potential PET-MAD, 64 runs (171 atoms): 2,550 to 6,141 s each on 4 vCPUs (AMD EPYC, Intel Xeon).", "r²SCAN relaxation, 126 runs (171 atoms): 370 to 3,231 s each on 16 vCPUs (AMD EPYC, Intel Xeon).", "HSE06 single point, 4 runs (171 atoms): 713 to 1,000 s each on 16 vCPUs (AMD EPYC)."]}